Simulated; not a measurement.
{"formula": "Mg2Ir5ZnB2", "space_group": "P4/mbm", "property": "Mössbauer parameters", "of": {"nucleus": "193Ir"}, "method": {"name": "r²SCAN", "program": "dft", "known_error": "These runs use's own PAW data, which differ from the ground state's."}, "notes": ["Spin–orbit coupling is left out, which can move the gradients at and beside Ir. In our tests it moved some heavy elements' by next to nothing, and Bi's in Bi₂Se₃ by over half."], "caution": "Some of these results are doubtful; see the notes after them.", "structure": {"cell": {"a": 9.39, "c": 2.919}, "sites": [["Mg", "4g", 0.1767, 0.6767, 0], ["Ir", "2c", 0, 0.5, 0.5], ["Ir", "8j", 0.0707, 0.2152, 0.5], ["Zn", "2a", 0, 0, 0], ["B", "4g", 0.373, 0.873, 0]], "relaxed_in": "r²SCAN", "starting_structure": "a calculated one from the Materials Project"}, "values": {"sites": {"Ir1": {"isomer_shift_mm_per_s": -0.21, "quadrupole_splitting_mm_per_s": -1.68, "Vzz_1e21_V_per_m2": -10.8, "asymmetry": 0.2, "Vzz_axis": "at right angles to c"}, "Ir2": {"isomer_shift_mm_per_s": -0.51, "quadrupole_splitting_mm_per_s": 1.11, "Vzz_1e21_V_per_m2": 6.87, "asymmetry": 0.57, "Vzz_axis": "at right angles to c"}}, "mean_isomer_shift_mm_per_s": -0.45}, "ground_state": {"method": "r²SCAN", "program": "dft", "energy_above_hull_meV_per_atom": 0, "magnetic_order": "none"}, "notes_on_the_results": {"notes": ["The parameters are for atoms at rest. Velocities are for the γ ray of 73 keV. The splitting has the sign of eQVzz, for the ground level's tabulated quadrupole moment Q of +751 mb (Stone, IAEA, INDC(NDS)-0833, 2021). A site's number counts its element's sites in the structure's order.", "At Ir1, a coarser mesh of k-points changes the quadrupole splitting by 0.15 mm/s.", "At Ir2, a coarser mesh of k-points changes the quadrupole splitting by 0.11 mm/s.", "By Löwdin's projections in the DFT code, Ir1's d orbitals hold 8.07 electrons, and dxy + dx²−y² − (dxz + dyz)/2 − dz² is +0.31, with z along the axis of Vzz; Ir2's d orbitals hold 8.22 electrons, and dxy + dx²−y² − (dxz + dyz)/2 − dz² is −0.27, with z along the axis of Vzz. These counts move charge from anions to cations, so they compare only between sites with like neighbours, and to about 0.03 electron. A positive imbalance makes Vzz more positive, but uneven p orbitals, which aren't counted, often outweigh it.", "The isomer shift is against Ir metal, from the density at the nucleus by a straight line that is fitted to the measured shifts of 7 sites. So few sites make the known error itself unsure, and five of them are complex ions, which we calculated in salts of our own choice."]}, "run_times": {"this_property": ["r²SCAN single point with electric field gradients (20 atoms, 700 k-points): 87 s on 4 vCPUs (Intel Xeon).", "r²SCAN single point with electric field gradients on a coarser k-mesh as a check (20 atoms, 352 k-points): 49 s on 4 vCPUs (Intel Xeon).", "r²SCAN single point (20 atoms, 352 k-points): 16 s on 16 vCPUs (AMD EPYC).", "Together these used 13 vCPU-minutes."]}}